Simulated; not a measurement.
{"material": "amorphous Al₀.₅Si₀.₅N₁.₁₇ on monolayer MoTe₂", "family": "amorphous insulators on monolayer channels", "design": {"channel": "MoTe2", "host": "Al", "guest": "Si", "share": 0.5, "nitrogen": 1}, "what": "one periodic stack of amorphous Al₀.₅Si₀.₅N₁.₁₇ and monolayer MoTe₂, with two interfaces", "formula": "Al43Mo12H8N103Si43Te24", "method": "A stack is periodic, with one perfect trigonal prismatic sheet of 12 formula units between the two faces of a film of the insulator. The film was melted and quenched alone by the learned potential PET-MAD, with every mass set to 25 u, and four hydrogens on each face, which extra anions balance (two H₂O in an oxide). Restraints kept it within 21 Å, the anions apart, and each hydrogen on an anion near its face. That potential, with D3's dispersion, laid the sheet on the film and set the stack's height. Then r²SCAN+rVV10 relaxed its atoms for up to about eight steps at Γ, and r²SCAN at one other k-point lined up the sheet and the film's middle by the potentials at their atoms. The insulator's edges are medians over 5 cells of the glass alone, which PET-MAD quenched and r²SCAN relaxed. They are from PBE0 with 1/ε∞ of exact exchange, in one snapshot of PET-MAD's zero-point and 300 K vibrations. The sheet is cut from the 2H crystal, as r²SCAN+rVV10 relaxes that. Its edges are the free sheet's in HSE06, each moved as spin–orbit coupling moves r²SCAN's. The code is our DFT code, but for the crystal, the spin–orbit shifts and the glass's ε∞, which are VASP's.", "check_against_measurements": {"summary": "This method failed its check, against 20 barriers for holes by photoemission on MoS₂ and WS₂ of one or more layers. A change of insulator was 1.31 eV off (root mean square), where 0.5 was allowed and predicting no change gives 1.28. The values were 1.0 eV off, and the worst, one each of TiO₂ and ZnO, 2.5 eV. Three changes of channel on silica were 0.95 eV off, against 0.57. Six conduction edges by internal photoemission were from 0.4 eV too low to 1.4 eV too high. These figures are from before hydrogen was tethered to the anions in the melt. The channel's gap, which the barrier for electrons subtracts, is unchecked, as are the density, the permittivity and the bonds.", "properties": {}}, "caveats": ["The barriers rest on the dipoles of the film's faces, which the potential and the assumed amount of hydrogen set, and the standard errors leave that out. The potential feels no long-range field, and nothing keeps a film unpolarised. So a stack's barriers are for the film's middle, between faces whose own can differ by 2 eV. An insulator that is grown on a sheet may meet it quite differently, and its screening of the sheet's gap isn't included.", "A stack has a gap if r²SCAN gives it over 0.3 eV at its one k-point. The others are averaged in, and the mean is unsound if they are the majority.", "By our own rule, a cell is partly crystallised if its cations' strongest Bragg peak is over half a perfect crystal's. Glassy ones have 0.15 to 0.4 of it, and some lie between.", "The hybrid's gaps of these glasses can miss those of real films by about 2 eV either way. Silica's is 9.9 eV against a measured 8.9 (Afanas'ev and Stesmans, 2000).", "The quick quench leaves defects in some films, such as molecules of water, or silicon with under four anions."], "this_stack": {"electron_barrier_ev": 2.171, "hole_barrier_ev": 0.719, "r2scan_gap_at_one_k_point_ev": 0.244}, "mean_of_all_stacks": {"electron_barrier_ev": 1.629, "hole_barrier_ev": 1.261, "percent_with_a_gap": 62.5}, "partly_crystallised": false, "strongest_bragg_peak_of_the_cations": 0.172, "closest_pair_across_without_hydrogen": {"atoms": "Te–N", "angstrom": 3.36}, "hydrogens_on_no_anion": 0, "oxygens_with_two_or_more_hydrogens": 0, "silicons_with_under_four_anions": 4, "quench_ps": 13.8, "structure_from_learned_potential": {"lattice_angstrom": [[12.271, 0.0, 0.0], [-6.135, 10.627, 0.0], [0.0, 0.0, 26.483]], "sites_fractional": [["Mo", 0.1491, 0.6529, 0.0701], ["Te", 0.8157, 0.3188, 0.0026], ["Te", 0.8147, 0.3214, 0.1384], ["Mo", 0.3144, 0.9865, 0.0713], ["Te", 0.9822, 0.6531, 0.0022], ["Te", 0.9816, 0.6518, 0.1369], ["Mo", 0.1447, 0.1506, 0.0722], ["Te", 0.8143, 0.8199, 0.0024], ["Te", 0.812, 0.8193, 0.1372], ["Mo", 0.3147, 0.4884, 0.0713], ["Te", 0.9817, 0.1532, 0.0033], ["Te", 0.9787, 0.1529, 0.1397], ["Mo", 0.4818, 0.8197, 0.071], ["Te", 0.1485, 0.4857, 0.0024], ["Te", 0.1476, 0.4872, 0.1391], ["Mo", 0.4832, 0.3192, 0.071], ["Te", 0.1477, 0.9866, 0.0033], ["Te", 0.1468, 0.9848, 0.1391], ["Mo", 0.6464, 0.6522, 0.0696], ["Te", 0.3127, 0.3166, 0.0065], ["Te", 0.3152, 0.3205, 0.1382], ["Mo", 0.8145, 0.9874, 0.0705], ["Te", 0.4801, 0.6526, 0.002], ["Te", 0.4822, 0.6532, 0.1388], ["Mo", 0.6493, 0.1531, 0.0708], ["Te", 0.3151, 0.8207, 0.0032], ["Te", 0.3146, 0.8191, 0.1386], ["Mo", 0.8148, 0.4862, 0.0693], ["Te", 0.4822, 0.1521, 0.0033], ["Te", 0.4826, 0.1526, 0.1387], ["Mo", 0.981, 0.8195, 0.0701], ["Te", 0.6469, 0.4851, 0.002], ["Te", 0.6497, 0.4875, 0.1373], ["Mo", 0.982, 0.3204, 0.071], ["Te", 0.648, 0.9859, 0.0027], ["Te", 0.6488, 0.9866, 0.1391], ["Si", 0.6179, 0.3938, 0.2905], ["Al", 0.0874, 0.6175, 0.272], ["Si", 0.3813, 0.0295, 0.4218], ["N", 0.8357, 0.9637, 0.4034], ["N", 0.16, 0.2503, 0.2654], ["Al", 0.4038, 0.8221, 0.4593], ["N", 0.5191, 0.3613, 0.8149], ["Al", 0.3246, 0.3259, 0.3008], ["N", 0.3912, 0.4752, 0.531], ["N", 0.2438, 0.6329, 0.3568], ["Si", 0.5202, 0.2552, 0.5645], ["N", 0.8616, 0.9826, 0.2858], ["Si", 0.8255, 0.8888, 0.8161], ["Si", 0.5873, 0.3214, 0.7667], ["Si", 0.4143, 0.3624, 0.4933], ["N", 0.9486, 0.4539, 0.3505], ["Al", 0.1823, 0.8948, 0.4808], ["N", 0.1206, 0.4887, 0.6441], ["N", 0.8837, 0.121, 0.7767], ["Si", 0.4648, 0.3056, 0.387], ["Al", 0.6473, 0.2347, 0.3669], ["N", 0.7818, 0.6211, 0.7782], ["Al", 0.3632, 0.9845, 0.5467], ["Al", 0.9557, 0.3332, 0.4932], ["Si", 0.3044, 0.2542, 0.6369], ["Si", 0.0707, 0.5558, 0.8162], ["N", 0.3261, 0.845, 0.5911], ["N", 0.0162, 0.973, 0.7131], ["N", 0.9458, 0.8976, 0.5878], ["Al", 0.2106, 0.2194, 0.8598], ["N", 0.75, 0.6297, 0.5852], ["N", 0.8568, 0.5982, 0.4112], ["N", 0.6322, 0.7269, 0.2674], ["N", 0.0883, 0.2377, 0.7074], ["Si", 0.5576, 0.7938, 0.2943], ["Si", 0.7421, 0.6007, 0.3723], ["Si", 0.9481, 0.0675, 0.4412], ["Al", 0.7995, 0.5039, 0.577], ["N", 0.9354, 0.2121, 0.4413], ["N", 0.3581, 0.9399, 0.4781], ["Si", 0.1134, 0.9732, 0.5932], ["N", 0.5105, 0.5402, 0.6394], ["N", 0.8733, 0.7363, 0.6778], ["Al", 0.5423, 0.7077, 0.6474], ["Al", 0.72, 0.0124, 0.7927], ["N", 0.8382, 0.6987, 0.3245], ["N", 0.3667, 0.9052, 0.7378], ["N", 0.4094, 0.5961, 0.4244], ["N", 0.0913, 0.8296, 0.751], ["N", 0.9188, 0.54, 0.2609], ["Al", 0.8094, 0.8175, 0.2806], ["N", 0.6957, 0.3124, 0.3015], ["N", 0.1924, 0.5466, 0.8525], ["Si", 0.865, 0.3798, 0.7444], ["Al", 0.0897, 0.9923, 0.7773], ["N", 0.7451, 0.8221, 0.761], ["N", 0.601, 0.436, 0.3523], ["N", 0.2613, 0.3605, 0.612], ["N", 0.6159, 0.6894, 0.5035], ["N", 0.5871, 0.8786, 0.4433], ["N", 0.4783, 0.1605, 0.7703], ["Si", 0.713, 0.1655, 0.6644], ["Si", 0.3343, 0.7165, 0.5633], ["N", 0.0618, 0.7298, 0.4798], ["N", 0.6755, 0.3333, 0.5959], ["Si", 0.8452, 0.6261, 0.2689], ["N", 0.1002, 0.2793, 0.8542], ["Al", 0.819, 0.0398, 0.3436], ["Al", 0.0699, 0.4833, 0.5783], ["Si", 0.4981, 0.4586, 0.6932], ["N", 0.6428, 0.6546, 0.3904], ["N", 0.1021, 0.1535, 0.4136], ["Al", 0.9835, 0.2655, 0.8114], ["N", 0.95, 0.53, 0.5972], ["N", 0.1386, 0.4884, 0.2839], ["Al", 0.5567, 0.5547, 0.2761], ["N", 0.7216, 0.9191, 0.8466], ["Al", 0.6839, 0.8198, 0.4021], ["N", 0.3796, 0.6366, 0.6049], ["N", 0.593, 0.6405, 0.8381], ["Al", 0.2901, 0.6323, 0.6677], ["N", 0.9612, 0.6006, 0.8325], ["N", 0.4321, 0.2543, 0.6149], ["Al", 0.0301, 0.0859, 0.2978], ["Si", 0.1189, 0.6267, 0.4847], ["Al", 0.7906, 0.567, 0.71], ["Al", 0.8225, 0.8815, 0.6999], ["N", 0.2868, 0.5133, 0.7098], ["N", 0.7529, 0.3412, 0.4174], ["N", 0.9885, 0.2033, 0.3367], ["N", 0.4161, 0.9206, 0.3833], ["Si", 0.575, 0.956, 0.3871], ["Al", 0.9573, 0.7373, 0.8018], ["Si", 0.8936, 0.4763, 0.4095], ["N", 0.535, 0.5737, 0.7395], ["Al", 0.5725, 0.2876, 0.6545], ["Al", 0.0607, 0.8435, 0.3003], ["Si", 0.8908, 0.9052, 0.5258], ["N", 0.7196, 0.8196, 0.6408], ["Si", 0.1022, 0.4915, 0.3487], ["N", 0.4311, 0.7151, 0.7859], ["Al", 0.4699, 0.4704, 0.8362], ["N", 0.6898, 0.1085, 0.3803], ["N", 0.9322, 0.7808, 0.2452], ["Si", 0.3119, 0.6938, 0.8302], ["N", 0.1506, 0.4209, 0.3934], ["Si", 0.6613, 0.6602, 0.7792], ["N", 0.9858, 0.4054, 0.7872], ["N", 0.1969, 0.6984, 0.7927], ["Al", 0.7739, 0.9822, 0.6079], ["N", 0.578, 0.1518, 0.6846], ["N", 0.6271, 0.8842, 0.3448], ["Si", 0.2282, 0.4293, 0.8501], ["N", 0.3351, 0.3977, 0.8845], ["N", 0.7239, 0.1003, 0.6118], ["N", 0.1558, 0.114, 0.6288], ["N", 0.5132, 0.1164, 0.5561], ["Si", 0.7233, 0.6445, 0.522], ["N", 0.8406, 0.2527, 0.703], ["N", 0.2524, 0.6732, 0.4512], ["N", 0.9918, 0.4881, 0.4599], ["N", 0.3216, 0.4415, 0.7967], ["N", 0.8878, 0.0552, 0.6691], ["Al", 0.6927, 0.362, 0.4816], ["N", 0.4682, 0.3607, 0.2623], ["N", 0.1839, 0.7124, 0.6828], ["N", 0.6914, 0.529, 0.2555], ["Si", 0.9038, 0.666, 0.4715], ["N", 0.5914, 0.9882, 0.755], ["Si", 0.4849, 0.5357, 0.3902], ["N", 0.1041, 0.998, 0.3195], ["N", 0.4089, 0.7542, 0.2853], ["N", 0.8559, 0.7681, 0.4941], ["N", 0.7603, 0.9281, 0.5389], ["Al", 0.3176, 0.5862, 0.3041], ["N", 0.9619, 0.8902, 0.8234], ["Al", 0.5591, 0.7708, 0.8469], ["N", 0.4121, 0.5075, 0.3227], ["N", 0.4624, 0.766, 0.6865], ["Si", 0.0482, 0.0968, 0.6731], ["N", 0.166, 0.7756, 0.2973], ["Al", 0.4477, 0.6148, 0.4923], ["N", 0.5325, 0.3327, 0.5101], ["N", 0.7367, 0.351, 0.7821], ["N", 0.7703, 0.2537, 0.5045], ["Si", 0.3938, 0.5709, 0.7543], ["N", 0.4561, 0.7711, 0.5193], ["N", 0.3534, 0.3165, 0.6985], ["N", 0.3306, 0.2389, 0.3532], ["Al", 0.7742, 0.2003, 0.4374], ["Al", 0.0435, 0.308, 0.278], ["Si", 0.8567, 0.3932, 0.2904], ["N", 0.897, 0.2991, 0.2566], ["N", 0.4244, 0.7782, 0.8743], ["N", 0.9032, 0.512, 0.7114], ["Si", 0.3953, 0.5039, 0.5957], ["N", 0.1309, 0.8827, 0.642], ["N", 0.2651, 0.2492, 0.5065], ["Al", 0.2017, 0.3334, 0.5423], ["Al", 0.1919, 0.0925, 0.3728], ["N", 0.4929, 0.1815, 0.4015], ["N", 0.0664, 0.3542, 0.5409], ["N", 0.2305, 0.0194, 0.4282], ["Si", 0.8196, 0.7613, 0.6188], ["N", 0.4586, 0.4089, 0.4302], ["Si", 0.2117, 0.7909, 0.7422], ["N", 0.3095, 0.1451, 0.8818], ["Si", 0.6219, 0.8352, 0.506], ["N", 0.778, 0.5331, 0.5053], ["Si", 0.0574, 0.2608, 0.3946], ["Si", 0.4682, 0.8383, 0.7392], ["Al", 0.7986, 0.5003, 0.8146], ["N", 0.6145, 0.4132, 0.7058], ["N", 0.2018, 0.9816, 0.5427], ["Al", 0.0159, 0.5489, 0.6601], ["N", 0.0002, 0.0296, 0.4942], ["Si", 0.0294, 0.8451, 0.6931], ["Si", 0.9202, 0.1723, 0.7145], ["Al", 0.1782, 0.3913, 0.6672], ["Al", 0.3108, 0.7983, 0.3311], ["Si", 0.2177, 0.8139, 0.6341], ["Al", 0.6825, 0.1841, 0.5629], ["N", 0.2176, 0.1562, 0.794], ["Al", 0.3844, 0.1922, 0.8136], ["Si", 0.5001, 0.0573, 0.7367], ["Al", 0.2459, 0.297, 0.7503], ["Si", 0.2669, 0.5745, 0.4126], ["Al", 0.1679, 0.1087, 0.4737], ["N", 0.1838, 0.6244, 0.5426], ["H", 0.1828, 0.2436, 0.2288], ["H", 0.4638, 0.3351, 0.2255], ["H", 0.8214, 0.2114, 0.2532], ["H", 0.9648, 0.8042, 0.2095], ["H", 0.2621, 0.0507, 0.8886], ["H", 0.4062, 0.7916, 0.9103], ["H", 0.3686, 0.1838, 0.9118], ["H", 0.3407, 0.4, 0.9229]]}, "structure_after_r2scan": {"lattice_angstrom": [[12.271, 0.0, 0.0], [-6.135, 10.627, 0.0], [0.0, 0.0, 26.483]], "sites_fractional": [["Mo", 0.1042, 0.5864, 0.0664], ["Te", 0.7854, 0.2657, 0.0031], ["Te", 0.7848, 0.2674, 0.1296], ["Mo", 0.285, 0.9456, 0.0665], ["Te", 0.9515, 0.6001, 0.9954], ["Te", 0.9494, 0.6, 0.1355], ["Mo", 0.1024, 0.0859, 0.0668], ["Te", 0.7831, 0.7668, 0.0031], ["Te", 0.7832, 0.7659, 0.1291], ["Mo", 0.284, 0.4481, 0.0672], ["Te", 0.9498, 0.0992, 0.9962], ["Te", 0.9506, 0.1001, 0.138], ["Mo", 0.4645, 0.7671, 0.0683], ["Te", 0.1176, 0.4331, 0.9962], ["Te", 0.1166, 0.4334, 0.1376], ["Mo", 0.4639, 0.2653, 0.0657], ["Te", 0.1182, 0.9337, 0.9961], ["Te", 0.1191, 0.934, 0.136], ["Mo", 0.6043, 0.5861, 0.0666], ["Te", 0.2812, 0.2656, 0.0059], ["Te", 0.2847, 0.2666, 0.1292], ["Mo", 0.7844, 0.9465, 0.0671], ["Te", 0.452, 0.6028, 0.9975], ["Te", 0.4513, 0.5988, 0.1383], ["Mo", 0.6059, 0.087, 0.0668], ["Te", 0.2848, 0.7658, 0.0046], ["Te", 0.2829, 0.7656, 0.1306], ["Mo", 0.784, 0.4453, 0.0653], ["Te", 0.4524, 0.098, 0.9965], ["Te", 0.4516, 0.1002, 0.137], ["Mo", 0.9632, 0.767, 0.0655], ["Te", 0.6167, 0.4332, 0.9953], ["Te", 0.6182, 0.4311, 0.1359], ["Mo", 0.9647, 0.2664, 0.0668], ["Te", 0.6178, 0.9323, 0.9971], ["Te", 0.6189, 0.9347, 0.1383], ["Si", 0.6214, 0.4045, 0.2906], ["Al", 0.0877, 0.6259, 0.2766], ["Si", 0.3867, 0.0397, 0.4225], ["N", 0.8411, 0.9733, 0.4038], ["N", 0.1641, 0.26, 0.2657], ["Al", 0.4103, 0.8329, 0.46], ["N", 0.5227, 0.3693, 0.8155], ["Al", 0.3283, 0.3357, 0.3017], ["N", 0.397, 0.4852, 0.532], ["N", 0.25, 0.6424, 0.3569], ["Si", 0.5268, 0.2645, 0.5652], ["N", 0.8649, 0.994, 0.2864], ["Si", 0.8311, 0.8989, 0.8175], ["Si", 0.5933, 0.3308, 0.7677], ["Si", 0.4204, 0.3717, 0.4939], ["N", 0.956, 0.4669, 0.3501], ["Al", 0.1884, 0.9058, 0.4817], ["N", 0.1263, 0.4983, 0.6453], ["N", 0.8907, 0.1315, 0.7777], ["Si", 0.4705, 0.3152, 0.3875], ["Al", 0.6529, 0.2445, 0.3671], ["N", 0.7886, 0.6302, 0.7798], ["Al", 0.3685, 0.9927, 0.5477], ["Al", 0.9614, 0.3416, 0.4942], ["Si", 0.3115, 0.2644, 0.6379], ["Si", 0.077, 0.5652, 0.8178], ["N", 0.3304, 0.852, 0.5919], ["N", 0.0229, 0.9827, 0.7136], ["N", 0.9513, 0.908, 0.589], ["Al", 0.214, 0.2255, 0.8613], ["N", 0.7551, 0.6394, 0.5861], ["N", 0.8638, 0.6091, 0.4115], ["N", 0.6357, 0.7379, 0.2665], ["N", 0.0951, 0.2482, 0.7086], ["Si", 0.5607, 0.8035, 0.2943], ["Si", 0.7492, 0.612, 0.3725], ["Si", 0.9534, 0.0774, 0.4416], ["Al", 0.807, 0.5151, 0.5776], ["N", 0.9405, 0.2214, 0.4418], ["N", 0.365, 0.9512, 0.4789], ["Si", 0.119, 0.9821, 0.5941], ["N", 0.5168, 0.5506, 0.6407], ["N", 0.8782, 0.7462, 0.6792], ["Al", 0.5477, 0.7178, 0.648], ["Al", 0.7266, 0.0249, 0.7939], ["N", 0.8458, 0.7096, 0.3241], ["N", 0.3729, 0.9144, 0.7399], ["N", 0.4156, 0.6059, 0.4249], ["N", 0.0969, 0.8385, 0.7522], ["N", 0.9217, 0.5495, 0.2607], ["Al", 0.8127, 0.8285, 0.2798], ["N", 0.6993, 0.3225, 0.3018], ["N", 0.2001, 0.5564, 0.8538], ["Si", 0.871, 0.3891, 0.7458], ["Al", 0.0954, 0.0026, 0.7778], ["N", 0.7526, 0.8308, 0.7622], ["N", 0.6069, 0.4475, 0.3526], ["N", 0.2675, 0.3702, 0.6133], ["N", 0.622, 0.6982, 0.5034], ["N", 0.5925, 0.8897, 0.444], ["N", 0.4839, 0.1696, 0.7712], ["Si", 0.7204, 0.1786, 0.6641], ["Si", 0.34, 0.7243, 0.5638], ["N", 0.0687, 0.7399, 0.4807], ["N", 0.6828, 0.3425, 0.597], ["Si", 0.8481, 0.6357, 0.268], ["N", 0.1067, 0.2891, 0.8558], ["Al", 0.8227, 0.0515, 0.3445], ["Al", 0.076, 0.4931, 0.5792], ["Si", 0.505, 0.4684, 0.6941], ["N", 0.6489, 0.6656, 0.3899], ["N", 0.1075, 0.1639, 0.4138], ["Al", 0.9885, 0.2745, 0.8136], ["N", 0.9591, 0.5453, 0.5983], ["N", 0.1433, 0.4984, 0.284], ["Al", 0.5603, 0.5658, 0.2756], ["N", 0.7275, 0.9305, 0.8476], ["Al", 0.689, 0.8304, 0.402], ["N", 0.386, 0.6463, 0.6063], ["N", 0.5998, 0.6512, 0.8395], ["Al", 0.2952, 0.6412, 0.6686], ["N", 0.969, 0.6114, 0.8347], ["N", 0.4405, 0.2669, 0.616], ["Al", 0.0336, 0.0963, 0.2985], ["Si", 0.1259, 0.6365, 0.4849], ["Al", 0.7979, 0.5772, 0.7113], ["Al", 0.8296, 0.8908, 0.7005], ["N", 0.2922, 0.522, 0.7112], ["N", 0.7594, 0.3516, 0.4173], ["N", 0.9928, 0.2142, 0.337], ["N", 0.4214, 0.9312, 0.384], ["Si", 0.5797, 0.9657, 0.3877], ["Al", 0.9638, 0.7476, 0.8033], ["Si", 0.9009, 0.487, 0.4097], ["N", 0.541, 0.5821, 0.7412], ["Al", 0.58, 0.2986, 0.6554], ["Al", 0.0573, 0.8497, 0.3026], ["Si", 0.8971, 0.9157, 0.5265], ["N", 0.7253, 0.8298, 0.6418], ["Si", 0.1088, 0.4997, 0.3492], ["N", 0.4374, 0.7244, 0.7873], ["Al", 0.477, 0.4802, 0.838], ["N", 0.697, 0.1183, 0.3801], ["N", 0.9335, 0.7905, 0.2444], ["Si", 0.3181, 0.7033, 0.8309], ["N", 0.1571, 0.4307, 0.394], ["Si", 0.6679, 0.6693, 0.7807], ["N", 0.992, 0.4151, 0.7891], ["N", 0.2029, 0.707, 0.7934], ["Al", 0.7809, 0.9925, 0.6083], ["N", 0.5855, 0.163, 0.6859], ["N", 0.63, 0.8922, 0.3453], ["Si", 0.2356, 0.4382, 0.8518], ["N", 0.3415, 0.4052, 0.8862], ["N", 0.7324, 0.1119, 0.6123], ["N", 0.163, 0.1235, 0.63], ["N", 0.5186, 0.1247, 0.5582], ["Si", 0.7299, 0.6543, 0.5227], ["N", 0.8472, 0.2631, 0.7041], ["N", 0.2592, 0.6856, 0.4511], ["N", 0.9982, 0.4972, 0.4606], ["N", 0.329, 0.4527, 0.7984], ["N", 0.8944, 0.0654, 0.6703], ["Al", 0.6997, 0.3721, 0.4819], ["N", 0.4711, 0.3701, 0.2628], ["N", 0.1895, 0.7219, 0.6838], ["N", 0.6942, 0.5388, 0.2547], ["Si", 0.9107, 0.6764, 0.472], ["N", 0.5977, 0.9979, 0.7558], ["Si", 0.4908, 0.5459, 0.3902], ["N", 0.1057, 0.0071, 0.3206], ["N", 0.4125, 0.7654, 0.2851], ["N", 0.8631, 0.7786, 0.4952], ["N", 0.7654, 0.9363, 0.5398], ["Al", 0.3218, 0.5966, 0.3037], ["N", 0.9681, 0.9007, 0.8242], ["Al", 0.5656, 0.7816, 0.8477], ["N", 0.4177, 0.5194, 0.323], ["N", 0.4676, 0.774, 0.6882], ["Si", 0.0547, 0.1069, 0.6738], ["N", 0.1659, 0.7848, 0.3002], ["Al", 0.4534, 0.6238, 0.4926], ["N", 0.5393, 0.3422, 0.5108], ["N", 0.7425, 0.3602, 0.7837], ["N", 0.7755, 0.2636, 0.5045], ["Si", 0.4001, 0.5807, 0.7553], ["N", 0.462, 0.7793, 0.52], ["N", 0.3607, 0.326, 0.6996], ["N", 0.3367, 0.248, 0.3535], ["Al", 0.7796, 0.2101, 0.4377], ["Al", 0.0478, 0.3186, 0.278], ["Si", 0.86, 0.403, 0.29], ["N", 0.9009, 0.3089, 0.2563], ["N", 0.4302, 0.79, 0.8748], ["N", 0.9107, 0.5221, 0.7132], ["Si", 0.4014, 0.5135, 0.5966], ["N", 0.1354, 0.891, 0.643], ["N", 0.2714, 0.2585, 0.5077], ["Al", 0.2071, 0.3425, 0.5432], ["Al", 0.1973, 0.1019, 0.3731], ["N", 0.4989, 0.1912, 0.4019], ["N", 0.0688, 0.3593, 0.5433], ["N", 0.2369, 0.031, 0.4292], ["Si", 0.8248, 0.7711, 0.6194], ["N", 0.4643, 0.4185, 0.4306], ["Si", 0.2174, 0.8002, 0.7429], ["N", 0.3123, 0.15, 0.882], ["Si", 0.6276, 0.8439, 0.5061], ["N", 0.7847, 0.5435, 0.5058], ["Si", 0.0622, 0.2706, 0.3949], ["Si", 0.4745, 0.8478, 0.7405], ["Al", 0.807, 0.5098, 0.8159], ["N", 0.6219, 0.4237, 0.7071], ["N", 0.2079, 0.989, 0.5444], ["Al", 0.0214, 0.5576, 0.6611], ["N", 0.0064, 0.0397, 0.4947], ["Si", 0.035, 0.854, 0.694], ["Si", 0.9267, 0.1824, 0.7153], ["Al", 0.1838, 0.4008, 0.6678], ["Al", 0.3138, 0.808, 0.3318], ["Si", 0.2186, 0.8187, 0.6335], ["Al", 0.6887, 0.193, 0.563], ["N", 0.2225, 0.1671, 0.7946], ["Al", 0.3891, 0.2009, 0.814], ["Si", 0.5065, 0.067, 0.7375], ["Al", 0.2531, 0.3082, 0.751], ["Si", 0.2737, 0.5862, 0.413], ["Al", 0.1735, 0.1208, 0.4732], ["N", 0.1914, 0.6309, 0.5425], ["H", 0.1876, 0.2526, 0.2293], ["H", 0.4675, 0.3457, 0.2259], ["H", 0.8253, 0.2208, 0.2534], ["H", 0.9659, 0.8129, 0.2086], ["H", 0.2631, 0.055, 0.8873], ["H", 0.4101, 0.8034, 0.9105], ["H", 0.369, 0.1858, 0.9127], ["H", 0.3452, 0.4049, 0.9245]]}, "definitions": "The barrier for holes is the channel's valence edge less the insulator's, and that for electrons is the insulator's conduction edge less the channel's. By our own rule, the glass's valence edge passes over one filled level for every 20 anions, which in oxides usually puts it 0.2 to 0.7 eV under the highest, and with nitrogen can put it further. Its conduction edge passes over up to as many empty levels that are spread over fewer than ten atoms.", "run_times": ["r²SCAN and HSE06 on the channel in our DFT code, 2 runs (3 to 12 atoms): 17 to 235 s each on 16 vCPUs (AMD EPYC, Intel Xeon).", "melt, quench and vibrations of the glass with PET-MAD, 6 runs (130 atoms): 1,259 to 3,785 s each on 4 vCPUs (AMD EPYC, Intel Xeon).", "r²SCAN relaxation of the glass in our DFT code, 5 runs (130 atoms): 117 to 394 s each on 16 vCPUs (AMD EPYC, Intel Xeon).", "levels of the glass in our DFT code, once with HSE06 and twice with dielectric-dependent PBE0, 5 runs (130 atoms): 137 to 277 s each on 16 vCPUs (AMD EPYC, Intel Xeon).", "r²SCAN relaxation of the glass in our DFT code, with no result: 255 s on 16 vCPUs (Intel Xeon).", "melt and quench of the film with PET-MAD, 16 runs (197 atoms): 2,802 to 4,890 s each on 4 vCPUs (AMD EPYC).", "relaxation of the sheet on the film with PET-MAD and D3, 16 runs (233 atoms): 451 to 1,094 s each on 4 vCPUs (AMD EPYC).", "r²SCAN+rVV10 relaxation of the stack in our DFT code, 16 runs (233 atoms): 116 to 344 s each on 16 vCPUs (AMD EPYC, Intel Xeon)."]}